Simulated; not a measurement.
{"formula": "ScPdGa2", "space_group": "Pnma", "property": "Bader charges", "method": {"name": "r²SCAN, with Bader's analysis of the density", "program": "our DFT code", "known_error": "In our tests on over 100 crystals, our DFT code's and VASP's mean charges of an element differed by 0.01 e in the median, and by about 0.3 e at most, in perchlorates, where our DFT code's match a calculation with all the electrons."}, "notes": ["Sites are numbered by element in the order of the structure's list, and are given only where an element's atoms differ by 0.05 e or more.", "A Bader charge is not an oxidation state: in a salt it's usually smaller, and in an alloy it also counts how the atoms share the space.", "Our own script averages the atoms' charges, and gives any maximum of the density on a bond between two like atoms of a non-metal or metalloid to those atoms.", "Electrons between the atoms, as in an electride, count as an atom's unless the density has a maximum there."], "structure": {"cell": {"a": 6.561, "b": 4.069, "c": 10.024}, "sites": [["Sc", "4c", 0.2477, 0.25, 0.172], ["Pd", "4c", 0.445, 0.25, 0.8988], ["Ga", "4c", 0.0598, 0.25, 0.8427], ["Ga", "4c", 0.2786, 0.25, 0.4643]], "relaxed_in": "r²SCAN", "starting_structure": "a calculated one from the Alexandria database"}, "values": {"mean_charges_e": {"Sc": 1.57, "Pd": -0.96, "Ga": -0.31}, "charges_of_unlike_sites_e": {"Ga1": -0.42, "Ga2": -0.19}, "mean_basin_volumes_Å3": {"Sc": 11.6, "Pd": 20.4, "Ga": 17.5}}, "ground_state": {"method": "r²SCAN", "program": "our DFT code", "energy_above_hull_meV_per_atom": 9, "magnetic_order": "none"}, "notes_on_the_results": {"notes": ["The remaining notes are on the crystal's structure and ground state.", "The crystal lies 9 meV per atom above another structure of this formula, one built by analogy with a form of LuPdGa₂, in space group Cmcm."]}, "run_times": {"this_property": ["Our DFT code, r²SCAN single point with Bader charges (16 atoms, 336 k-points): 20 s on 16 vCPUs (Intel Xeon)."]}}